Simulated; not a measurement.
{"formula": "Si", "space_group": "Fd-3m", "property": "point defect", "of": {"defect": "interstitial Cu"}, "method": {"name": "DD-RSH-CAM supercell at one k-point, with the atoms relaxed from where r²SCAN left them after a search in PBEsol, and corrected for its size, with r²SCAN's changes of energy in a larger supercell of 128 atoms", "program": "VASP 6.6.1, with our DFT code for the band gap and the permittivities, and pydefect 0.10.1 for the correction", "known_error": "This sort of defect wasn't checked systematically, but donors' levels deeper than 0.1 eV were 0.4 eV from measured ones on average, and anion vacancies' 0.2 eV; those tests had no larger supercell and no relaxation in the hybrid. This method failed a later check on impurities in Si. It missed 2 of 9 measured levels, and we allowed at most a fifth. With each missed one put at a band edge, it was off by 11% of the gap on average, and a guess of mid-gap by 25%. That leaves out 24 more, which it hadn't settled or hadn't been run for."}, "notes": ["Charges from +3 to −1 were calculated, in a supercell of 54 atoms whose images lie 11.5 Å apart. There, at one mean-value k-point, away from Γ, VASP relaxed eight defect structures with PBEsol, and then, with r²SCAN, the best at each charge that the defect held. A relaxation stops, often at its first step in the second functional, once it is predicted to gain under 4 meV more in the first or 8 meV in the second, and that gain is counted. One that runs out of steps may have up to 50 meV left. The size correction (after Kumagai and Oba) uses a static permittivity of 11.7.", "Where Cu has a partly filled d or f shell, its levels are less sure, since its starting structures and spins are r²SCAN's, and a hybrid too can misplace such a shell.", "Only the nearest neighbours are listed, so longer bonds may be left out.", "A shallow level's depth isn't the hybrid's own, since the model takes its mass and permittivity from the study in r²SCAN."], "structure": {"origin_choice": 2, "cell": {"a": 5.444}, "sites": [["Si", "8a", 0.125, 0.125, 0.125]], "relaxed_in": "r²SCAN", "starting_structure": "a measured one from the Crystallography Open Database"}, "values": {"host_band_gap_eV": 1.08, "stable_charges": [1, 0], "transition_levels": [{"charges": "+1/0", "above_valence_band_eV": 1.06, "below_conduction_band_eV": 0.03, "kind": "shallow donor"}]}, "measured": ["Measured on Si (Fd-3m): defect level below the conduction band 0.15 eV (for Cu, donor, interstitial Cu)."], "ground_state": {"method": "r²SCAN", "program": "our DFT code", "energy_above_hull_meV_per_atom": 0, "magnetic_order": "none"}, "notes_on_the_results": {"notes": ["VASP then relaxed the perfect cell and three of the defect's structures in DD-RSH-CAM, on the same lattice. The perfect cell's atoms hardly moved. The valence-band top is the perfect cell's highest level, moved by r²SCAN's step from its k-point to the true top, and the gap of 1.1 eV is DD-RSH-CAM's by our DFT code. DD-RSH-CAM's share of exact exchange falls from 100% at short range to 8% at long range, which is the inverse of the crystal's electronic permittivity, and is half way between at 0.4 Å.", "With r²SCAN, VASP also relaxed the states that are stable or nearly so in a larger supercell, of 128 atoms whose images lie 15.4 Å apart, and corrected them likewise. That changed their energies by −0.01 eV at +1, −0.02 eV at 0 and −0.12 eV at −1. DD-RSH-CAM wasn't run in that cell, and its energies at those charges are given the same changes.", "As the Fermi level rises through the gap, the defect's charge goes from +1 to 0. (+1/0) is shallow: no deeper state of its electron was found, and a hydrogen-like model with a calculated band mass of 0.28 free-electron masses binds it by roughly 0.028 eV. No negative state was found to be stable in the gap (though the crossing (+1/−1) lies only 0.13 eV inside the conduction band).", "Counting from the valence-band top, the study from r²SCAN's energies, in HSE06's gap of 1.1 eV, has (+1/0) at 1.05 eV. That puts (+1/0) 0.10 eV below HSE06's conduction-band bottom.", "At a charge of +1, it has 10 Si at 2.42 to 2.77 Å.", "The defect's own relaxation in DD-RSH-CAM gained 0.01 eV at +1, 0.01 eV at 0 and 0.01 eV at −1.", "The remaining notes are on the crystal's structure and ground state.", "At its size, the gap in r²SCAN is typically 20 to 40% too narrow, by our tests, and can be under half the real one."]}, "run_times": {"this_property": ["Our DFT code, r²SCAN DFPT permittivity and Born charges with their ground state (2 atoms, 7×7×7 k-mesh, 12×12×12 k-mesh for the density and further k-points of its own for the field's response): 10 s on 4 vCPUs (Intel Xeon).", "Our DFT code, RPA@r²SCAN dielectric matrix at one q-point with its ground state (2 atoms, 2×2×2 k-mesh, 362 empty bands, 150 eV screening cutoff): 2 s on 4 vCPUs (Intel Xeon).", "Our DFT code, DD-RSH-CAM single point (2 atoms, 7×7×7 k-mesh): 3 s on 16 vCPUs (Intel Xeon).", "Our DFT code, DD-RSH-CAM's screened stand-in single point with band energies (2 atoms, 7×7×7 k-mesh, bands at 3 k-points): 5 s on 16 vCPUs (Intel Xeon).", "Our DFT code, r²SCAN single point (2 atoms, 6×6×6 k-mesh): 5 s on 4 vCPUs (Intel Xeon).", "Our DFT code, HSE06 single point with band energies (2 atoms, 7×7×7 k-mesh, bands at 3 k-points): 4 s on 16 vCPUs (Intel Xeon).", "Our DFT code, r²SCAN single point with band energies (2 atoms, 432 k-points, bands at 4 k-points): 5 s on 4 vCPUs (Intel Xeon).", "Our DFT code, r²SCAN DFPT Γ-point phonons, permittivity and Born charges with their ground state (2 atoms, 7×7×7 k-mesh, 12×12×12 k-mesh for the density and further k-points of its own for the field's response): 14 s on 4 vCPUs (Intel Xeon).", "pydefect, finite-size charge corrections, 13 runs: 2 to 3 s each on 4 vCPUs (AMD EPYC), summing to 31 s.", "Its runs, timed or not, include those on the perfect crystal, and the semilocal search for the defect's structures."]}}